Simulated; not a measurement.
{"formula": "Ca3Nb4O12F2", "space_group": "R-3m", "property": "band gap under pressure", "method": {"name": "r²SCAN, from cells of slightly less and more volume with the shape and atoms relaxed, at 0 K", "program": "dft", "known_error": "In our tests of r²SCAN on nine mostly stiff crystals without moments, the gap's dE/d ln V was on average 1.0 eV from the measured one and its dE/dP 7 meV per GPa, though a soft crystal's error per GPa can be many times that."}, "notes": ["The remaining notes are on the crystal's structure and ground state.", "In a wide-gap oxide of Ti, V, Nb, Ta, Mo or W, the gap in r²SCAN is typically 0 to 15% below the measured edge of absorption, by our tests."], "values": {"gap_slope_with_pressure_meV_per_GPa": 19.3, "gap_slope_with_log_volume_eV": -2.61, "least_direct_gap_slope_with_log_volume_eV": -2.46, "hydrostatic_bulk_modulus_GPa": 135}, "structure": {"cell": {"a": 7.425, "c": 17.81}, "sites": [["Ca", "9d", 0.5, 0, 0.5], ["Nb", "3b", 0, 0, 0.5], ["Nb", "9e", 0.5, 0, 0], ["O", "18h", 0.1234, 0.8766, 0.6913], ["O", "18h", 0.1304, 0.8696, 0.4417], ["F", "6c", 0, 0, 0.1379]], "relaxed_in": "r²SCAN", "starting_structure": "a calculated one from the Materials Project"}, "ground_state": {"method": "r²SCAN", "program": "dft", "energy_above_hull_meV_per_atom": 39, "band_gap_eV": 3.2, "magnetic_order": "none"}, "notes_on_the_results": {"notes": ["With 2% less and more volume (steps of 0.02 in ln V), and the shape and atoms relaxed, the pressure changes by +2.80 and −2.62 GPa, which is a bulk modulus of 135 GPa. Each 1% of volume changes a by 0.33% and c by 0.35%.", "The r²SCAN gap changes by +50 meV when squeezed and by −55 meV when stretched, so dE/d ln V is −2.61 eV and dE/dP is 19.3 meV per GPa.", "The least direct gap changes by +46 meV when squeezed and by −52 meV when stretched, so its dE/d ln V is −2.46 eV and its dE/dP is 18.1 meV per GPa.", "The remaining notes are on the crystal's structure and ground state.", "Another structure of this formula, in space group P4_332, lies 17 meV per atom below the crystal."]}, "run_times": {"this_property": ["r²SCAN relaxation in a fixed cell, 5 runs (21 atoms, 5×5×5 k-mesh): from 6 s to 12 s (both of those: 3 steps) on 16 vCPUs (AMD EPYC), summing to 50 s.", "r²SCAN single point with band energies, 3 runs (21 atoms, bands at 15 k-points): from 13 s (3×3×3 k-mesh) to 15 s (50 k-points) on 4 vCPUs (AMD EPYC), summing to 42 s.", "Together these used 16 vCPU-minutes."]}}